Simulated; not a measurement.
{"formula": "Sc3Ru2Si4", "space_group": "C2/m", "property": "relaxed structure and formation energy", "method": {"name": "r²SCAN", "program": "dft", "known_error": "On alloys and other crystals with few anions or none in our tests, it missed measured formation enthalpies by 0.05 eV per atom and volumes by 1.5% on average. Its competing phases and elements may have used any of our builds. Put on one zero, their energies agreed within 0.13 meV per atom in nine of ten, but about one magnetic run in fifty ended in another state."}, "notes": ["A learned potential took the relaxation's first steps, and DFT finished it. No distortion of lower symmetry was looked for, except any that an order of spins or orbitals brings, so the crystal may be unstable against one.", "The hull is built from a list of measured and predicted phases of these elements, in the same method. Most of those were relaxed by a learned potential and then loosely by DFT, which in a few left the potential's cell as it was.", "In our tests the cohesive energies of 22 transition metals missed by 0.4 eV per atom on average, and a compound carries its elements' errors in proportion.", "The states at the Fermi level are averaged over about 0.1 eV.", "A label such as Sc1 counts that element's sites, in the structure's order.", "The formation energy is relative to hcp Sc (ferromagnetic in r²SCAN, unlike the real metal; the moments lower that metal by about 40 meV per Sc atom), hcp Ru and diamond Si.", "Our list of phases has no other structure of this formula, so none was compared."], "structure": {"cell": {"a": 10.094, "b": 4.08, "c": 7.672, "beta": 109.86}, "sites": [["Sc", "2a", 0, 0, 0], ["Sc", "4i", 0.3782, 0, 0.3046], ["Ru", "4i", 0.3222, 0, 0.6463], ["Si", "4i", 0.0906, 0, 0.4113], ["Si", "4i", 0.2773, 0, 0.9257]], "relaxed_in": "r²SCAN", "before_relaxation": {"source": "a calculated one from the Alexandria database", "space_group": "C2/m", "cell": {"a": 10.128, "b": 4.091, "c": 7.712, "beta": 110.44}, "sites": [["Sc", "2a", 0, 0, 0], ["Sc", "4i", 0.3773, 0, 0.3047], ["Ru", "4i", 0.3228, 0, 0.6472], ["Si", "4i", 0.0883, 0, 0.4103], ["Si", "4i", 0.2785, 0, 0.9264]]}}, "values": {"formation_energy_eV_per_atom": -0.874, "energy_above_hull_meV_per_atom": 46, "cohesive_energy_eV_per_atom": 5.69, "band_gap_eV": 0.0, "states_at_fermi_level_per_eV_per_atom": 0.48, "unenhanced_sommerfeld_coefficient_mJ_per_K2_per_mol_of_atoms": 1.13, "density_g_per_cm3": 5.02, "volume_Å3_per_atom": 16.51, "magnetic_order": "none", "dimensions_of_bonding": 3, "is_polar": false, "nearest_neighbours_Å": {"Ru–Si": 2.32, "Sc–Si": 2.73}, "neighbours": {"Sc1": "8 Si (4 at 2.94, 2 at 2.97 and 2 at 3.04 Å), 4 Ru at 3.38 Å and 4 Sc at 3.62 Å", "Sc2": "8 Si at 2.73 to 3.27 Å, 4 Ru (1 at 2.86, 1 at 2.92 and 2 at 2.98 Å) and 3 Sc (1 at 3.17 and 2 at 3.62 Å)", "Ru": "4 Si (2 at 2.32, 1 at 2.34 and 1 at 2.42 Å), 6 Sc (4 at 2.86 to 2.98 and 2 at 3.38 Å) and 2 Ru at 3.02 Å", "Si1": "3 Ru (2 at 2.32 and 1 at 2.42 Å), 1 Si at 2.62 Å and 5 Sc (2 at 2.87, 2 at 2.92 and 1 at 2.97 Å)", "Si2": "1 Ru at 2.34 Å, 2 Si at 2.49 Å and 6 Sc at 2.73 to 3.04 Å"}, "lowest_mixture_of_other_formulas": [{"formula": "Sc2Ru3Si4", "space_group": "C2/c", "share_of_atoms": 0.5, "formation_energy_eV_per_atom": -0.931}, {"formula": "Sc3RuSi3", "space_group": "Pnma", "share_of_atoms": 0.389, "formation_energy_eV_per_atom": -0.921, "structure_is_from": "the Materials Project"}, {"formula": "ScSi", "space_group": "Cmcm", "share_of_atoms": 0.111, "formation_energy_eV_per_atom": -0.87, "structure_is_from": "the Materials Project"}], "energy_above_that_mixture_meV_per_atom": 46}, "notes_on_the_results": {"notes": ["No lower state came from starting with parallel or opposed spins."]}, "run_times": {"relaxation_and_ground_state": ["The learned potential PET-MAD, first guess at the structure, which DFT may not use (9 atoms): 13 s on 4 vCPUs (AMD EPYC).", "r²SCAN single point, 3 runs (9 atoms): from 12 s (240 k-points, light settings) to 15 s (72 k-points, spin-polarised) on 4 vCPUs (AMD EPYC), summing to 41 s.", "r²SCAN single point, 9 runs: from 8 s (9 atoms, 240 k-points, spin-polarised, light settings) to 21 s (18 atoms, 120 k-points, spin-polarised, light settings) on 16 vCPUs (AMD EPYC), summing to 1.8 min.", "r²SCAN relaxation (9 atoms, 288 k-points, 6 steps): 10 s on 16 vCPUs (AMD EPYC).", "r²SCAN single point with band energies (9 atoms, 288 k-points, bands at 432 k-points): 11 s on 16 vCPUs (AMD EPYC).", "Together these used 38 vCPU-minutes."]}}